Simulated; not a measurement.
{"property": "migration barrier of a dopant or an impurity", "host": "BAs", "host_structure": "zinc-blende", "guest": "Hf", "defect": "interstitial Hf", "charge": 0, "unpaired_electrons": 0, "choice_of_charge": "A rough first look in r²SCAN tried the charges +4, +3, +2, +1 and 0. This one was taken as the lowest of those over part of the gap. It needn't be the stable one at a given Fermi level.", "definition": "The highest point of the lowest path that was found on which the guest can travel without end in at least one direction, counted from the defect's lowest form (a form is a relaxed local minimum), at a fixed charge and spin. As for diffusion in equilibrium, the path needn't pass through that form, though a guest that starts there has to get out of it first. The guest may take a host atom's site while that atom stays beside it (within 3.3 Å for the lowest form, unless the path has a lower one, and about 4.7 Å on the way, or 0.3 Å more in the larger cell). It leaves out the energy to form the defect, and any trapping at others.", "method": "Plane-wave PAW DFT in our DFT code, on the host's r²SCAN lattice, with the supercell fixed and all atoms free. Forms were relaxed from many starts and joined by climbing-image elastic bands, in r²SCAN at 420 eV, in 64 sites with 2×2×2 k-points. The search then went on from its low forms and hops in 216 sites with one mean-value k-point. In all it took 257 relaxations and 255 bands in r²SCAN. r²SCAN's barrier is from single points on the deciding structures, at 520 eV with 2×2×2 k-points. HSE06's adds to each of those the change from r²SCAN to HSE06 in the 64-site cell, where both relaxed the forms and the bands. HSE06 had no search of its own. The barrier has no spin polarisation. Single points at 420 eV, with the searches' k-points, then tested the lowest form and the highest saddle against r²SCAN's triplet and, if that lay under 2.5 eV above, against a start with opposite spins. Warnings about magnetism can come from those. There is no zero-point, thermal, spin–orbit or added dispersion term.", "known_errors": "Against measured barriers of interstitials, r²SCAN missed 13 in covalent semiconductors, mostly silicon, by 0.11 eV on average (at worst 0.75 too low); 5 of H, Li and He in TiO₂, SnO₂ and In₂O₃ by 0.42 eV on average (at worst 1.15 too low); and 10 loosely measured ones, most in nitrides, by 0.43 eV on average (at worst 1.15 too low). HSE06 did about as well. None was of a halogen or in HfO₂, ZrO₂ or Al₂O₃, and a measured barrier can include trapping or be along a harder direction. The search can miss a lower form or path. A second one, with other random starts and twice the effort, moved 3 of 97 barriers by over 0.1 eV. VASP, on the same structures, came within 0.02 eV of 18 r²SCAN barriers of closed-shell defects in hosts with a gap, on average, and 0.11 at worst.", "migration_barrier_eV": {"r2SCAN": 2.35, "HSE06": 2.3}, "r2SCAN_barrier_is_for_travel": "in all three dimensions", "directions": {"about": "These are r²SCAN's as relaxed, and those by extent count from form A. Directions and planes are in the conventional cell, and stand for their equivalents, which together may span more dimensions than one path does. All but the lowest had a lighter search, and so are upper bounds.", "r2SCAN_barriers_by_extent_of_travel_eV": {"in all three dimensions": 2.37}}, "path": {"about": "Structures and energies here are r²SCAN's as relaxed, before the final single points, and energies count from form A. A letter stands for all of a form's copies by symmetry, and a hop may be taken either way. Up to five of the lowest forms are listed, with those on the path. Other atoms than those named may lie well off their sites.", "forms": {"A": {"r2SCAN_energy_eV": 0.0, "is": "Hf between the sites. Nearest to the guest are 4 B at 2.20 to 2.37 Å and 6 As at 2.55 to 2.67 Å."}, "B": {"r2SCAN_energy_eV": 1.19, "is": "Hf between the sites, with a displaced B atom 2.2 Å from it. Nearest to the guest are 4 B at 2.23 to 2.39 Å and 6 As at 2.45 to 2.73 Å."}, "C": {"r2SCAN_energy_eV": 1.22, "is": "Hf between the sites, with a displaced B atom 2.6 Å from it. Nearest to the guest are 3 B at 2.23 to 2.39 Å, 6 As at 2.47 to 2.69 Å and 1 B at 2.60 Å."}, "D": {"r2SCAN_energy_eV": 1.33, "is": "Hf between the sites. Nearest to the guest are 4 B at 2.24 to 2.38 Å and 6 As at 2.47 to 2.72 Å."}, "E": {"r2SCAN_energy_eV": 1.67, "is": "Hf between the sites, with a displaced B atom 2.4 Å from it. Nearest to the guest are 4 B at 2.37 to 2.44 Å and 6 As at 2.51 to 2.83 Å."}, "F": {"r2SCAN_energy_eV": 2.06, "is": "Hf 0.6 Å from a site of B, with a displaced B atom 2.3 Å from it. Nearest to the guest are 1 B at 2.28 Å and 4 As at 2.41 to 2.65 Å."}}, "hops": [{"hop": 1, "between": ["A", "D"], "largest_moves": "B by 1.1 Å and B by 0.9 Å", "r2SCAN_energies_along_it_eV": [0.0, 0.26, 0.77, 1.72, 1.28]}, {"hop": 2, "between": ["D", "F"], "largest_moves": "Hf by 2.1 Å", "r2SCAN_energies_along_it_eV": [1.33, 1.53, 1.82, 1.86, 1.88, 2.11, 2.37, 2.27, 2.26, 2.19, 2.06], "is_the_highest": true}, {"hop": 3, "between": ["A", "A"], "largest_moves": "B by 0.5 Å, B by 0.5 Å and As by 0.5 Å", "r2SCAN_energies_along_it_eV": [0.0, 0.1, 0.24, 0.1, 0.0]}], "a_sequence_of_hops_that_repeats": [1, 2, 2, 1, 3], "at_the_highest_saddle": "Nearest to the guest are 1 B at 2.17 Å and 4 As at 2.45 to 2.61 Å."}, "other_spins_with_energies_over_this_lowest_form": [{"unpaired_electrons": 2, "lowest_form_eV": {"r2SCAN_in_the_smaller_cell": 0.21}, "top_of_its_path_eV": {"r2SCAN_in_the_smaller_cell": 2.92}}], "r2SCAN_as_relaxed_by_sites_in_the_supercell_eV": {"64": 2.44, "216": 2.37, "64, for the larger cell's form and saddle": 2.44}, "structures": {"about": "The cells are the host's r²SCAN ones. The atoms are those within 4.5 Å of the guest, in Å from it, as r²SCAN relaxed them. The saddle needn't lie beside the lowest form.", "space_group": "F-43m (216)", "conventional_cell_ang": [[4.784, 0.0, 0.0], [0.0, 4.784, 0.0], [0.0, 0.0, 4.784]], "supercell_ang": [[0.0, -14.351, 0.0], [-14.351, 0.0, 0.0], [0.0, 0.0, -14.351]], "lowest_form": ["Hf 0.00 0.00 0.00", "B -1.39 1.40 -0.98", "B -1.40 -0.99 1.40", "B 1.00 1.40 1.40", "B 1.37 -1.37 -1.37", "As 0.13 -2.54 -0.13", "As 2.54 -0.13 -0.13", "As 0.13 -0.13 -2.54", "As -2.66 0.11 0.11", "As -0.11 2.66 0.11", "As -0.11 0.11 2.67", "B -1.21 -1.22 -3.60", "B 1.22 1.21 -3.60", "B -1.21 -3.61 -1.22", "B 1.22 -3.60 1.21", "B 3.61 1.21 -1.22", "B 3.61 -1.22 1.21", "B -3.65 -1.16 -1.16", "B 1.17 3.65 -1.16", "B 1.17 -1.17 3.65", "As -2.41 -2.35 -2.35", "As 2.35 2.41 -2.35", "As 2.35 -2.35 2.41", "B -1.31 3.73 1.31", "B -3.73 1.31 1.31", "B -1.31 1.31 3.74", "As -2.44 2.44 -2.35", "As -2.44 -2.35 2.45", "As 2.36 2.44 2.45", "As -2.47 2.47 2.47", "As 2.49 -2.49 -2.49"], "highest_saddle": ["Hf 0.00 0.00 0.00", "B 1.89 -0.06 -1.08", "As -1.23 1.73 -1.22", "As 1.45 -1.89 -0.60", "As -0.85 -1.37 1.88", "As 1.63 1.24 1.62", "B -2.04 -0.01 -2.02", "B -1.99 -2.44 0.46", "B -2.07 2.48 0.48", "B 0.47 2.51 -2.07", "B 0.30 -2.64 -2.04", "As -0.76 -1.21 -3.15", "As -3.17 -1.20 -0.74", "B -2.02 -0.04 2.90", "B 3.05 0.23 -2.09", "B 0.42 2.40 2.84", "As -3.18 1.17 1.64", "B 2.84 2.44 0.44", "As 1.65 1.27 -3.22", "B 0.44 -2.51 2.93", "As -0.88 -3.72 -0.76", "B 2.92 -2.61 0.52", "B 2.79 -0.02 2.81", "As -0.78 3.59 1.64", "As 1.63 3.61 -0.77", "As -0.78 1.18 4.03", "B 0.45 0.00 -4.34", "As 1.62 -3.70 1.71", "As 4.11 1.32 -0.77", "B -4.38 0.00 0.44", "As 3.99 -1.21 1.60"]}, "warnings_in_any_run_including_those_set_aside": {"cutoff_below_recommended": "The cutoff of 420 eV is below the recommended 500 eV.", "changed_orbitals": "An atom's p, d or f electrons moved to other orbitals or atoms between two SCF runs.", "lost_moment": "An atom or the cell lost its initial magnetic moment.", "neb_electronic_states": "The barrier may be based on energies from two different electronic states.", "neb_end_point": "The first end point is at least 1.099 eV higher than another geometry on the same side of the energy maximum, so the barrier from this end point is underestimated.", "changed_spin": "The magnetic moment of an atom or the cell changed by 0.1 Bohr magnetons between two SCF runs.", "barrier_in_doubt": "The path is highest at an end point, so it has no barrier, to the accuracy of force_tolerance."}, "run_times": ["a first look at one charge, with several r²SCAN relaxations side by side, in our DFT code (65 atoms): 1,051 s on 16 vCPUs (AMD EPYC).", "a stretch of the search, which is many r²SCAN relaxations and elastic bands, in our DFT code, 20 runs (65 to 217 atoms): 512 to 6,763 s each on 16 vCPUs (AMD EPYC).", "r²SCAN single point, in our DFT code, 6 runs (65 atoms): 15 to 89 s each on 16 vCPUs (AMD EPYC).", "r²SCAN single point, at the higher cutoff and on the finer mesh, in our DFT code, 6 runs (217 atoms): 197 to 399 s each on 16 vCPUs (AMD EPYC).", "relaxations in r²SCAN and then in HSE06, in our DFT code (65 atoms): 121 s on 16 vCPUs (AMD EPYC).", "elastic bands in r²SCAN and then in HSE06, with their ends' relaxations, in our DFT code, 5 runs (65 atoms): 604 to 2,409 s each on 16 vCPUs (AMD EPYC).", "HSE06 single point, in our DFT code (65 atoms): 120 s on 16 vCPUs (AMD EPYC).", "r²SCAN single points that test a closed shell against spin-polarised states, in our DFT code (217 atoms): 658 s on 16 vCPUs (AMD EPYC).", "r²SCAN and HSE06 single points that test a closed shell against spin-polarised states, in our DFT code, 2 runs (65 atoms): 750 to 813 s each on 16 vCPUs (AMD EPYC)."]}